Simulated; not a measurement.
{"formula": "YTaO4", "space_group": "P2/c", "property": "relaxed structure and ground state", "method": {"name": "r²SCAN", "program": "dft", "spin_orbit_shift_from": {"band gap": "r²SCAN+SOC", "formation energy": "r²SCAN+SOC"}, "in_general": "The crystal is relaxed with density functional theory in a plane-wave PAW code, using r²SCAN, a meta-GGA functional, with spin. DFT starts from a learned potential's guess (PET-MAD or PET-OMat) where that lies near the starting structure, and from the starting structure too where the guess goes far. A few collinear magnetic orders are tried wherever a moment survives, and the relaxation keeps the starting symmetry unless such an order lowers it. All this is at 0 K, for perfectly ordered crystals, without zero-point energy, spin–orbit coupling, a Hubbard U or long-range dispersion forces."}, "values": {"volume_Å3_per_atom": 12.27, "density_g_per_cm3": 7.53, "formation_energy_eV_per_atom": -3.563, "cohesive_energy_eV_per_atom": 7.47, "band_gap_eV": 4.59, "least_direct_gap_eV": 4.98, "formation_energy_with_spin_orbit_eV_per_atom": -3.561, "band_gap_with_spin_orbit_eV": 4.56, "magnetic_order": "none"}, "structure": {"cell": {"a": 5.115, "b": 5.459, "c": 5.305, "beta": 96.46}, "sites": [["Y", "2e", 0, 0.234, 0.25], ["Ta", "2f", 0.5, 0.6947, 0.25], ["O", "4g", 0.2512, 0.0841, 0.5994], ["O", "4g", 0.2683, 0.4367, 0.9925]], "relaxed_in": "r²SCAN", "starting_structure": "a measured one from the Crystallography Open Database", "before_relaxation": {"space_group": "P2/c", "cell": {"a": 5.111, "b": 5.451, "c": 5.298, "beta": 96.45}, "sites": [["Y", "2e", 0, 0.2342, 0.25], ["Ta", "2f", 0.5, 0.6944, 0.25], ["O", "4g", 0.252, 0.084, 0.602], ["O", "4g", 0.268, 0.434, 0.989]]}}, "measured": ["Measured at an unlisted temperature: a = 5.111 Å, b = 5.451 Å, c = 5.298 Å and β = 96.45° (Brixner and Chen, Journal of the Electrochemical Society 130, 2435, 1983; COD 1535553). The relaxed volume is 0.4% larger. In the measured cell, the relaxed fractional coordinates put every atom within 0.03 Å of its measured place."], "notes_on_the_results": {"notes": ["Relaxed YTaO₄: space group P2/c, 12 atoms in the primitive cell, 12.27 Å³ per atom, 7.53 g/cm³", "Neighbours: Y has 8 O at 2.29 to 2.52 Å. Ta has 6 O (2 at 1.87, 2 at 1.98 and 2 at 2.21 Å). O1 has 1 Ta at 1.87 Å and 2 Y at 2.29 and 2.35 Å. O2 has 2 Ta at 1.98 and 2.21 Å and 2 Y at 2.32 and 2.52 Å. The shortest Ta–Ta distance is 3.40 Å, Y–Ta 3.49 Å and Y–Y 3.68 Å.", "Formation energy: −3.563 eV per atom, from hcp Y (space group P6_3/mmc, ferromagnetic in r²SCAN, unlike the real metal; the moments lower it by about 40 meV per atom), bcc Ta (space group Im-3m) and O₂ molecules.", "Magnetism: no moments survive from a start with parallel spins.", "Band gap (r²SCAN): 4.59 eV, indirect, from Γ to a point near k = (0.34, 0.5, 0.36). The least direct gap is 4.98 eV, at a point near k = (0.27, 0.29, 0.29). Here k is in the reciprocal axes of the conventional cell.", "Band gap in r²SCAN, with spin–orbit coupling: 4.56 eV, against 4.59 eV without it. With it the least direct gap is 4.96 eV.", "In r²SCAN the coupling raises the formation energy by 0.002 eV per atom, to −3.561."]}, "run_times": {"this_calculation": ["r²SCAN single point, 3 runs (12 atoms): from 6 s (48 k-points) to 15 s (280 k-points) on 4 vCPUs, summing to 30 s.", "r²SCAN relaxation (12 atoms, 72 k-points, 6 steps): 18 s on 4 vCPUs (Intel Xeon).", "r²SCAN single point with band energies (12 atoms, 72 k-points, bands at 148 k-points): 8 s on 16 vCPUs (AMD EPYC).", "r²SCAN single point with band energies, 3 runs (12 atoms, 72 k-points): from 7 s (bands at 15 k-points) to 10 s (bands at 39 k-points) on 4 vCPUs (AMD EPYC), summing to 26 s.", "r²SCAN+SOC single point with band energies (12 atoms, 48 k-points, bands at 16 k-points): 7 s on 16 vCPUs (AMD EPYC).", "Together these used 8.9 vCPU-minutes."]}}